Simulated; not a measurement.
{"formula": "Ti6CrSn2", "space_group": "P-62m", "property": "plasma frequency and Fermi velocity", "method": {"name": "r²SCAN", "program": "The DFT code and BoltzTraP2 26.3.1", "known_error": "In our tests on 28 metals, its plasma frequencies missed the measured ones by 13% in the median and were mostly too high, most of all in the magnets Fe and FeSn, at 1.7 and 2.6 times the measured."}, "notes": ["BoltzTraP2 interpolated the bands from 129 irreducible k-points. The sums over the Fermi surface are at 300 K, without spin–orbit coupling. The plasma frequency is Drude's, unscreened. All electrons are taken to have one mean free path λ, which isn't calculated. Correlations that make electrons heavier are left out.", "These are the figures of the magnetic order that is given, and can change much with that order.", "The remaining notes are on the crystal's structure and ground state.", "r²SCAN puts the magnetic metals Cr, Fe and Co too low in energy beside many of their compounds, so one that has been made can seem unstable, most of all where that element is among its competing phases.", "A non-collinear magnetic order, of which none was calculated, may be lower.", "r²SCAN can give a metal moments that are too large, or that the real one lacks, and can choose the wrong order."], "caution": "The crystal's structure or ground state is in some doubt; see the notes after the results.", "values": {"plasma_frequency_eV": 1.71, "rms_fermi_velocity_1e5_m_per_s": 2.22, "resistivity_times_mean_free_path_1e-16_ohm_m2": 39.7, "lowest_plasma_frequency_eV": 1.24, "highest_plasma_frequency_eV": 2.38, "resistivity_times_mean_free_path_along_best_axis_1e-16_ohm_m2": 23.5, "resistivity_times_mean_free_path_along_worst_axis_1e-16_ohm_m2": 60.3}, "structure": {"cell": {"a": 7.643, "c": 3.206}, "sites": [["Ti", "3f", 0.3643, 0, 0], ["Ti", "3g", 0.7476, 0, 0.5], ["Cr", "1a", 0, 0, 0], ["Sn", "2d", "1/3", "2/3", 0.5]], "relaxed_in": "r²SCAN", "starting_structure": "a calculated one from the Alexandria database"}, "ground_state": {"method": "r²SCAN", "program": "dft", "energy_above_hull_meV_per_atom": 86, "magnetic_order": "antiferromagnetic"}, "notes_on_the_results": {"notes": ["The plasma frequency is 1.24 eV in the ab plane and 2.38 along c, with a root mean square of 1.71. On their own k-mesh, these sums have 0.41 states per eV and atom at the Fermi level.", "The resistivity times λ is 60.3 × 10⁻¹⁶ Ω m² in the ab plane and 23.5 along c, with a harmonic mean of 39.7.", "The remaining notes are on the crystal's structure and ground state.", "In its magnetic order, a distortion strains the crystal by up to 0.3% and shifts atoms by up to 0.03 Å, which is averaged out in the structure that is given."]}, "run_times": {"this_property": ["r²SCAN single point with band energies, 3 runs (18 atoms, 300 k-points, spin-polarised): from 71 s (bands at 48 k-points) to 4.4 min (bands at 320 k-points) on 16 vCPUs (AMD EPYC), summing to 7.0 min.", "BoltzTraP2, band interpolation and Boltzmann transport, 2 runs (18 atoms, 22 bands): 3 s (48 irreducible k-points) and 4 s (129 irreducible k-points) on 4 vCPUs.", "Together these used 1.9 vCPU-hours."]}}